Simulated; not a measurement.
{"formula": "KLiZrO3", "space_group": "Cmcm", "property": "band gap", "method": {"name": "HSE06, without phonons or spin–orbit coupling, but for the values that name the coupling", "program": "dft", "known_error": "In our tests on crystals other than halides to which it gave 4 to 6 eV, HSE06 missed 14 measured band gaps by 0.4 eV on average, nearly always too narrow, and 28 edges of absorption by as much, either way."}, "notes": ["HSE06's band edges were sought on its k-mesh, at points where the ground state's bands lie at or near their edges, and where its own levels pointed to a narrower gap. So a place that symmetry doesn't fix is usually taken from those bands, and is only rough.", "Coordinates of k are in the reciprocal axes of the conventional cell."], "values": {"band_gap_eV": 5.27, "gap_type": "indirect", "valence_top_at": "near k = (0.17, 0, 0.25)", "conduction_bottom_at": "zone-boundary point k = (0.5, 0.5, 0)", "least_direct_gap_eV": 5.58, "least_direct_gap_at": "near k = (0.44, 1, 0)", "band_gap_with_spin_orbit_eV": 5.27}, "structure": {"cell": {"a": 3.271, "b": 11.852, "c": 8.4}, "sites": [["K", "4c", 0, 0.2732, 0.25], ["Li", "4c", 0, 0.553, 0.25], ["Zr", "4a", 0, 0, 0], ["O", "4c", 0, 0.9684, 0.25], ["O", "8f", 0, 0.3903, 0.5446]], "relaxed_in": "r²SCAN", "starting_structure": "a calculated one from the Alexandria database"}, "ground_state": {"method": "r²SCAN", "program": "dft", "energy_above_hull_meV_per_atom": 18, "band_gap_eV": 4.19, "magnetic_order": "none"}, "notes_on_the_results": {"notes": ["Spin–orbit coupling doesn't change the gap in r²SCAN on this structure, and so is taken not to change HSE06's."]}, "run_times": {"this_property": ["HSE06 single point with band energies (12 atoms, 48 k-points, bands at 2 k-points): 16 s on 16 vCPUs (Intel Xeon).", "r²SCAN+SOC single point with band energies (12 atoms, 81 k-points, with a search for the band edges over many further k-points): 13 s on 16 vCPUs (Intel Xeon).", "Together these used 7.7 vCPU-minutes.", "Of these, the runs added for a study of the band edges with spin–orbit coupling (methods run: r²SCAN+SOC) used 3.5 vCPU-minutes.", "A calculation may also rest on runs that weren't added for it."]}}